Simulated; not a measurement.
{"formula": "TiFeRhAl", "space_group": "F-43m", "property": "surface energy and band edges", "of": {"face": "(1 1 1)", "terminations": ["Ti, with Rh at 0.86 Å beneath it as cut", "Fe, with Al at 0.86 Å beneath it as cut"]}, "method": {"name": "r²SCAN on a slab, with HSE06 for the band edges that are marked so", "program": "dft", "known_error": "In our tests on ten faces, ionisation energies were on average 0.4 eV off in HSE06 and 0.8 in r²SCAN, and up to 1.1 and 1.7 too low (MgO), and seven faces' affinities 0.3 and 0.4 eV off on average, and up to 0.9 and 1.2; the surface energy is untested."}, "notes": ["The slab has no spin, so any moment that Fe would take up at the face is left out.", "The band edges given are the crystal's own.", "The surface stress is rough: in our test on one face of a metal, it went from 0.8 to 1.9 N/m with the mesh and the thickness.", "The cut breaks 19.7 Fe–Rh (2.96 Å), 19.7 Ti–Al (2.96 Å), 19.7 Ti–Fe (2.57 Å), 6.6 Fe–Al (2.57 Å), 6.6 Rh–Al (2.57 Å) and 6.6 Ti–Rh (2.57 Å) bonds per nm², for the two new faces together.", "The slab's two sides differ, so its energy and stress are their means, and any pair of numbers is in the order of the terminations.", "The slab is bare and stoichiometric. A learned potential (PET-OMat) chose its cut and starting positions, from which r²SCAN relaxed it, with its middle held. A reconstruction may have been missed.", "The remaining notes are on the crystal's structure and ground state.", "In an intermetallic compound, boride, carbide or silicide of a transition metal, the gap in r²SCAN can be too wide as well as too narrow."], "caution": "Some of these results are doubtful; see the notes after them.", "structure": {"cell": {"a": 5.924}, "sites": [["Ti", "4a", 0, 0, 0], ["Fe", "4c", 0.25, 0.25, 0.25], ["Rh", "4d", 0.75, 0.75, 0.75], ["Al", "4b", 0.5, 0.5, 0.5]], "relaxed_in": "r²SCAN", "starting_structure": "a calculated one from the Open Quantum Materials Database", "slab": {"atoms": 28, "thickness_A": 23.9, "surface_cell": {"a": 4.19, "b": 4.19, "gamma": 120.0}}}, "values": {"mean_surface_energy_J_per_m2": 3.18, "ionisation_energy_eV": [3.21, 4.03], "electron_affinity_eV": [2.84, 3.66], "ionisation_energy_hse06_eV": [3.31, 4.17], "electron_affinity_hse06_eV": [2.01, 2.88], "work_function_eV": [3.33, 4.15], "mean_tensile_surface_stress_averaged_over_directions_N_per_m": 0.4, "outer_atoms_move_out_from_slab_middle_A": [{"Ti": -0.14}, {"Fe": -0.29}]}, "ground_state": {"method": "r²SCAN", "program": "dft", "energy_above_hull_meV_per_atom": 0, "magnetic_order": "none"}, "notes_on_the_results": {"notes": ["The slab has no gap, because its faces have states of their own or charge passes between them. Moments or a larger reconstruction could open a gap and lower the energy.", "In the slab's middle the Fermi level lies 0.1 eV under the crystal's gap. In a thick crystal, charge would pass between the face and the inside and bend the bands, so the ionisation energy and the affinity may be too low by about as much.", "The band edges in HSE06 rest on its gap for the crystal, of 1.29 eV. In our tests on eight semiconductors of Ru or Ir, HSE06's gaps were 0.3 eV wider than measured on average, and r²SCAN's were the nearer in six.", "HSE06 was run on a mesh that is coarse for a slab with no gap, so its band edges are less sure."]}, "run_times": {"this_property": ["The learned potential PET-OMat, first guess at the structure, which DFT may not use (4 atoms): 8 s on 4 vCPUs (AMD EPYC).", "The learned potential PET-OMat, screening and relaxations of candidate slabs, 3 runs (at most 128 atoms): from 27 s (1 face) to 66 s (7 faces) on 16 vCPUs (AMD EPYC), summing to 2.0 min.", "r²SCAN relaxation in a fixed cell, 12 runs (cell with vacuum): from 14 s (20 atoms, 36 k-points, 6 steps) to 74 s (40 atoms, 63 k-points, 5 steps) on 16 vCPUs (AMD EPYC), summing to 6.6 min.", "r²SCAN single point, 10 runs (cell with vacuum): from 18 s (20 atoms, 169 k-points) to 86 s (56 atoms, 100 k-points) on 16 vCPUs, summing to 7.7 min.", "r²SCAN single point, 12 runs: from 11 s (4 atoms, 490 k-points) to 76 s (4 atoms, 4,030 k-points) on 4 vCPUs (AMD EPYC), summing to 8.5 min.", "HSE06 single point with band energies (4 atoms, 7×7×7 k-mesh, bands at 3 k-points): 10 s on 16 vCPUs (AMD EPYC).", "r²SCAN single point with band energies (4 atoms, 7×7×7 k-mesh, bands at 1 k-point): 5 s on 4 vCPUs (AMD EPYC).", "r²SCAN single point with band energies (56 atoms, 100 k-points, bands at 28 k-points, cell with vacuum): 2.0 min on 16 vCPUs (AMD EPYC).", "HSE06 single point, 4 runs (cell with vacuum): from 45 s (20 atoms, 25 k-points) to 3.0 min (40 atoms, 16 k-points) on 16 vCPUs (AMD EPYC), summing to 6.0 min.", "Together these used 7.1 vCPU-hours.", "These runs were for 4 cuts of its faces together."]}}